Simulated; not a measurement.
{"formula": "Bi2In2Se5", "space_group": "P-3m1", "property": "surface energy and work function", "of": {"face": "(0 0 0 1)", "termination": "Se, with Bi at 1.53 Å beneath it as cut"}, "method": {"name": "r²SCAN+rVV10 on a slab", "program": "our DFT code", "known_error": "In our r²SCAN tests, work functions were 0.2 eV too low on average and up to 0.7 (37 faces of 16 crystals), and five elements' mean surface energies within 21% of measurement; compounds' are untested."}, "notes": ["The surface stress is rough: in our test on one face of a metal, it went from 0.8 to 1.9 N/m with the mesh and the thickness.", "Layers, chains or molecules can stay where the learned potential left them, with forces under the limit, so the outer atoms' moves are unsure.", "The cut breaks no bond between nearest neighbours.", "The slab is bare and stoichiometric. A learned potential (PET-OMat) chose its cut and starting positions, from which r²SCAN+rVV10 relaxed it. A reconstruction may have been missed, and no other thickness was tried.", "The values leave out spin–orbit coupling."], "structure": {"cell": {"a": 4.157, "c": 16.326}, "sites": [["Bi", "2c", 0, 0, 0.322], ["In", "2d", "1/3", "2/3", 0.1005], ["Se", "1a", 0, 0, 0], ["Se", "2d", "1/3", "2/3", 0.4157], ["Se", "2d", "1/3", "2/3", 0.799]], "relaxed_in": "r²SCAN+rVV10", "starting_structure": "a calculated one from the Alexandria database", "slab": {"atoms": 9, "thickness_A": 16.3, "surface_cell": {"a": 4.16, "b": 4.16, "gamma": 120.0}}}, "values": {"surface_energy_J_per_m2": 0.15, "cleavage_energy_meV_per_A2": 19.3, "work_function_eV": 4.79, "tensile_surface_stress_averaged_over_directions_N_per_m": 0.1, "outer_atoms_move_out_from_slab_middle_A": {"Se": -0.01}}, "ground_state": {"method": "r²SCAN+rVV10", "program": "our DFT code", "energy_above_hull_meV_per_atom": 59, "magnetic_order": "none"}, "repeats": [{"of": "a slab", "report": ["VASP repeated this slab, with its atoms where our DFT code left them. Its figures, with our DFT code's in brackets, are: surface energy 0.15 J/m² (0.15 J/m²); surface stress 0.1 N/m (0.1 N/m); work function 4.79 eV (4.79 eV)."]}], "notes_on_the_results": {"notes": ["The remaining notes are on the crystal's structure and ground state.", "Spin–orbit coupling takes the ground state's density of states at the Fermi level from 0.16 to 0.22 per eV per atom."]}, "run_times": {"this_property": ["The learned potential PET-OMat, first guess at the structure, which DFT may not use (9 atoms): 9 s on 4 vCPUs (Intel Xeon).", "The learned potential PET-OMat, screening and relaxations of candidate slabs (at most 112 atoms, 14 faces): 7.0 min on 16 vCPUs (Intel Xeon).", "Our DFT code, r²SCAN+rVV10 relaxation in a fixed cell (9 atoms, 81 k-points, cell with vacuum, 4 steps): 10 s on 4 vCPUs (AMD EPYC 9R45).", "Our DFT code, r²SCAN+rVV10 single point, 2 runs (9 atoms): 10 s (169 k-points, cell with vacuum) and 14 s (676 k-points) on 4 vCPUs (AMD EPYC 9R45).", "Together these used 1.9 vCPU-hours."]}}